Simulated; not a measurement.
{"formula": "Tl3ErSc2Te6", "space_group": "C2/m", "property": "relaxed structure and formation energy", "method": {"name": "r²SCAN+rVV10", "program": "our DFT code"}, "notes": ["A learned potential took the relaxation's first steps, and DFT finished it. No distortion of lower symmetry was looked for, except any that an order of spins or orbitals brings, so the crystal may be unstable against one.", "The values with spin–orbit coupling rest on a further run, with no atom moved. All the others leave it out. In our tests on six compounds, our DFT code and VASP differed by 0.01 eV per atom on average in the coupling's effect on the formation energy.", "The hull is built from a list of measured and predicted phases of these elements, in the same method. Most of those were relaxed by a learned potential and then loosely by DFT, which in a few left the potential's cell as it was.", "A label such as Tl1 counts that element's sites, in the structure's order.", "Our list of phases has no other structure of this formula, so none was compared.", "Er is calculated as trivalent, with its 4f electrons held in the core, so their moment and levels are left out. Its PAW file is pslibrary's, regenerated with an added f projector that was set by agreement with VASP.", "Holding 4f in the core leaves false steps in formation energy from one lanthanide to the next. The energy above the hull mostly cancels these steps. A frozen 4f shell overstates the lanthanides' contraction. In our r²SCAN tests against measured cells, insulators' volumes were typically 2% too large with Pr or Nd and 1 to 2% too small with Dy to Tm, against 0.5% too large with Y, La or Lu.", "Without spin–orbit coupling, a narrow gap in r²SCAN+rVV10 of a compound of Sb, Te, Hg or Tl can be too wide as well as too narrow.", "Its values with spin–orbit coupling are our DFT code's without it, plus the changes that VASP finds in r²SCAN, since our DFT code can't add it with our PAW files that hold 4f electrons in the core."], "caution": "Some of these results are doubtful; see the notes after them.", "structure": {"cell": {"a": 7.407, "b": 12.82, "c": 8.429, "beta": 107.01}, "sites": [["Tl", "2a", 0, 0, 0], ["Tl", "4g", 0, 0.3374, 0], ["Er", "2d", 0, 0.5, 0.5], ["Sc", "4h", 0, 0.1672, 0.5], ["Te", "4i", 0.2255, 0, 0.7051], ["Te", "8j", 0.2407, 0.3287, 0.7085]], "relaxed_in": "r²SCAN+rVV10", "before_relaxation": {"source": "a calculated one from the Alexandria database", "space_group": "C2/m", "cell": {"a": 7.481, "b": 12.948, "c": 8.521, "beta": 107.02}, "sites": [["Tl", "2a", 0, 0, 0], ["Tl", "4g", 0, 0.3374, 0], ["Er", "2d", 0, 0.5, 0.5], ["Sc", "4h", 0, 0.1673, 0.5], ["Te", "4i", 0.2243, 0, 0.7034], ["Te", "8j", 0.2406, 0.3285, 0.7067]]}}, "values": {"formation_energy_eV_per_atom": -1.122, "energy_above_hull_meV_per_atom": 3, "band_gap_eV": 0.34, "gap_is_direct": false, "least_direct_gap_eV": 0.79, "density_g_per_cm3": 7.1, "volume_Å3_per_atom": 31.89, "magnetic_order_without_4f_moments": "none", "formation_energy_with_spin_orbit_eV_per_atom": -1.086, "dimensions_of_bonding": 3, "is_polar": false, "nearest_neighbours_Å": {"Sc–Te": 2.95, "Er–Te": 3.03, "Tl–Te": 3.38}, "neighbours": {"Tl1": "6 Te (2 at 3.38 and 4 at 3.43 Å) [TlTe₆ octahedron, angles 77 to 103°]", "Tl2": "6 Te (2 at 3.39, 2 at 3.42 and 2 at 3.43 Å) [TlTe₆ octahedron, angles 76 to 105°]", "Er": "6 Te (2 at 3.03 and 4 at 3.04 Å) [ErTe₆ octahedron]", "Sc": "6 Te (4 at 2.95 and 2 at 2.96 Å) [ScTe₆ octahedron]", "Te1": "2 Sc at 2.95 Å, 1 Er at 3.03 Å and 3 Tl (1 at 3.38 and 2 at 3.42 Å)", "Te2": "2 Sc at 2.95 and 2.96 Å, 1 Er at 3.04 Å and 3 Tl (1 at 3.39 and 2 at 3.43 Å)"}, "lowest_mixture_of_other_formulas": [{"formula": "TlScTe2", "space_group": "R-3m", "share_of_atoms": 0.667, "formation_energy_eV_per_atom": -1.079, "structure_is_from": "the Materials Project"}, {"formula": "TlErTe2", "space_group": "R-3m", "share_of_atoms": 0.333, "formation_energy_eV_per_atom": -1.218, "structure_is_from": "the Materials Project"}], "energy_above_that_mixture_meV_per_atom": 3}, "notes_on_the_results": {"notes": ["With a gap as narrow as this crystal's, r²SCAN+rVV10 can put the wrong valley lowest, as it does in Ge.", "Through its 6 Te, each Tl shares edges with 6 Tl, 2 Er and 4 Sc, and corners with 2 Er and 4 Sc. Through its 6 Te, Er shares edges with 6 Tl and 6 Sc, and corners with 6 Tl. Through its 6 Te, Sc shares edges with 6 Tl, 3 Er and 3 Sc, and corners with 6 Tl.", "The formation energy is relative to hcp Tl, hcp Er (taken without spin, though weak 5d moments would lower that metal by about 20 meV per atom in r²SCAN with 4f frozen), hcp Sc (ferromagnetic in r²SCAN+rVV10, unlike the real metal; the moments lower that metal by about 40 meV per Sc atom) and trigonal Te.", "No moments survive from a start with parallel spins.", "The band gap is indirect, from the zone-boundary point k = (0, 0, 0.5) to the zone-boundary point k = (0, 1, 0.5). The least direct gap lies at the zone-boundary point k = (0, 0, 0.5). The calculation leaves out spin–orbit coupling, which may narrow or close its gap. In our tests on 202 insulators with thallium, it took 0.15 eV off the gap in the median, and up to 1.0. Here k is in the reciprocal axes of the conventional cell.", "In VASP's r²SCAN, the gap with spin–orbit coupling is 0.24 eV, against 0.36 eV without it. Its band edges weren't searched for again with spin–orbit coupling, so its gap with that may be too wide. Its two gaps alone don't show whether spin–orbit coupling has inverted the bands. That doesn't show what the gap in our DFT code's r²SCAN+rVV10 would be with the coupling."], "on_the_method": {"known_error": "On compounds with a large volume per atom in our tests, it missed measured formation enthalpies by 0.06 eV per atom and volumes by 1.7% on average. Its competing phases and elements may have used any of our builds. Put on one zero, their energies agreed within 0.13 meV per atom in nine of ten, but about one magnetic run in fifty ended in another state."}}, "run_times": {"relaxation_and_ground_state": ["The learned potential PET-OMat, first guess at the structure, which DFT may not use (12 atoms): 9 s on 4 vCPUs (Intel Xeon).", "Our DFT code, r²SCAN+rVV10 single point (12 atoms, 3×3×3 k-mesh, spin-polarised): 33 s on 4 vCPUs (Intel Xeon).", "Our DFT code, r²SCAN+rVV10 single point (12 atoms, 128 k-points): 9 s on 16 vCPUs (Intel Xeon).", "Our DFT code, r²SCAN+rVV10 relaxation, 2 runs (12 atoms): 12 s (100 k-points, 2 steps) and 15 s (48 k-points, 6 steps) on 16 vCPUs (Intel Xeon).", "Our DFT code, r²SCAN+rVV10 single point with band energies, 3 runs (12 atoms, 63 k-points): from 10 s (bands at 136 k-points) to 18 s (bands at 66 k-points) on 16 vCPUs, summing to 43 s."]}}